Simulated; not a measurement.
{"series": "On β-ZrF₄(100) with one added ZrF₄ unit, Al(CH₃)₃ hands one CH₃ after another to one Zr atom", "what_changes": "the number that the atom has already", "about": "These values are gathered from the members' own records, and the series may have further members that aren't given here. A pair of members is compared in the methods that have both. The methods disagree on it if two put it in opposite orders, each by more than any stated margin, and it's otherwise too close to tell if one is within that margin. Signs are counted likewise. A percentage is null where the mean size is within the margin. Agreement between methods doesn't show that they're right.", "quantities": [{"quantity": "the barrier from the lowest earlier minimum on the surface to the saddle, in eV", "methods_and_checks": ["A model of a step in thermal atomic layer etching. Materials and reagents are varied systematically, so this pair needn't be a known or workable etch. A star marks what is bound to the surface. Each gas is the one written molecule, though some would condense or form dimers, as those of Al and Ga do strongly. Plane-wave PAW DFT on slabs in the DFT code, with no zero-point terms. A learned potential proposed the structures, r²SCAN+rVV10 converged them, and any other method is a single point on those. This sort missed our check against the temperatures at which chlorosilanes begin to exchange Cl for F on fluoride powders, which tests only an order. Over 14 cases, the path's highest point over the free reagent in r²SCAN+rVV10 put 16 of 22 like pairs (73%) in the measured order, where the mark was 75% and chance gives 50%. No other reagent or sort of surface was tested. Si(CH₃)₄, which doesn't react, lay above SiCl₄ on 5 of the 5 fluorides that have both values, where the mark was 5 of 6. No single step's measured barrier was found. RPBE has no dispersion term, so can put a state that dispersion binds, as it does a large adsorbed molecule, far too high. The methods' agreement is therefore also counted without it. A search with twice the effort and another seed led DFT to a highest saddle or a product over 0.1 eV lower in 8 of 28 repeated cases (by up to 1.19 eV), and to another sort of outcome in 3. On bare oxides alone, it found a lower one in 4 of 7. "], "members": [{"member": "0", "note": "No reliable value was found."}, {"member": "1", "note": "F* + Al(CH₃)₃ → CH₃* + AlF(CH₃)₂. Al goes to a terminal F of the same Zr atom. The Al–F bond is already made at the path's start, and its forming may have a barrier. In r²SCAN+rVV10 this path's own products lie 1.1 eV above the saddle. Its own record lists a doubt. Its saddle is very loose, or another motion's.", "r²SCAN+rVV10": 0.63, "HSE06-D3(BJ)": 0.61, "rev-vdW-DF2": 0.54, "RPBE": 0.47, "ωB97M-V": 0.56}, {"member": "2", "note": "F* + Al(CH₃)₃ → CH₃* + AlF(CH₃)₂. Al goes to a terminal F that isn't bonded to that Zr atom. The Al–F bond is already made at the path's start, and its forming may have a barrier. The path starts after a move of one of the surface's F, whose barrier is unknown. In r²SCAN+rVV10 this path's own products lie 0.3 eV above the saddle. Once the gas had left, the ligand moved to another atom. The forms with several ligands are from one search alone. Its own record lists a doubt. It counts from the gas bound at another site. Its saddle is very loose, or another motion's.", "r²SCAN+rVV10": 1.14, "HSE06-D3(BJ)": 1.18, "rev-vdW-DF2": 0.95, "RPBE": 0.55, "ωB97M-V": 1.04}], "agreement": {"margin": 0.03, "all methods but RPBE": {"on_each_member's_sign": {"agree": 2, "disagree": 0}, "on_each_pair's_order": {"agree": 1, "disagree": 0}}, "all methods": {"on_each_member's_sign": {"agree": 2, "disagree": 0}, "on_each_pair's_order": {"agree": 1, "disagree": 0}}, "HSE06-D3(BJ) against r²SCAN+rVV10": {"on_each_member's_sign": {"agree": 2, "disagree": 0}, "on_each_pair's_order": {"agree": 1, "disagree": 0}, "mean_difference": 0.01, "mean_absolute_difference_as_percent_of_the_mean_size": 3.4, "mean_absolute_difference_in_changes_between_members_as_percent_of_their_mean_size": 11.8}, "rev-vdW-DF2 against r²SCAN+rVV10": {"on_each_member's_sign": {"agree": 2, "disagree": 0}, "on_each_pair's_order": {"agree": 1, "disagree": 0}, "mean_difference": -0.14, "mean_absolute_difference_as_percent_of_the_mean_size": 15.8, "mean_absolute_difference_in_changes_between_members_as_percent_of_their_mean_size": 19.6}, "ωB97M-V against r²SCAN+rVV10": {"on_each_member's_sign": {"agree": 2, "disagree": 0}, "on_each_pair's_order": {"agree": 1, "disagree": 0}, "mean_difference": -0.085, "mean_absolute_difference_as_percent_of_the_mean_size": 9.6, "mean_absolute_difference_in_changes_between_members_as_percent_of_their_mean_size": 5.9}, "RPBE against r²SCAN+rVV10": {"on_each_member's_sign": {"agree": 2, "disagree": 0}, "on_each_pair's_order": {"agree": 1, "disagree": 0}, "mean_difference": -0.375, "mean_absolute_difference_as_percent_of_the_mean_size": 42.4, "mean_absolute_difference_in_changes_between_members_as_percent_of_their_mean_size": 84.3}}}, {"quantity": "the largest rise on the whole way from the reactants to the products, any desorption included, in eV", "methods_and_checks": ["A model of a step in thermal atomic layer etching. Materials and reagents are varied systematically, so this pair needn't be a known or workable etch. A star marks what is bound to the surface. Each gas is the one written molecule, though some would condense or form dimers, as those of Al and Ga do strongly. Plane-wave PAW DFT on slabs in the DFT code, with no zero-point terms. A learned potential proposed the structures, r²SCAN+rVV10 converged them, and any other method is a single point on those. This sort missed our check against the temperatures at which chlorosilanes begin to exchange Cl for F on fluoride powders, which tests only an order. Over 14 cases, the path's highest point over the free reagent in r²SCAN+rVV10 put 16 of 22 like pairs (73%) in the measured order, where the mark was 75% and chance gives 50%. No other reagent or sort of surface was tested. Si(CH₃)₄, which doesn't react, lay above SiCl₄ on 5 of the 5 fluorides that have both values, where the mark was 5 of 6. No single step's measured barrier was found. RPBE has no dispersion term, so can put a state that dispersion binds, as it does a large adsorbed molecule, far too high. The methods' agreement is therefore also counted without it. A search with twice the effort and another seed led DFT to a highest saddle or a product over 0.1 eV lower in 8 of 28 repeated cases (by up to 1.19 eV), and to another sort of outcome in 3. On bare oxides alone, it found a lower one in 4 of 7. "], "members": [{"member": "0", "note": "F* + Al(CH₃)₃ → CH₃* + AlF(CH₃)₂. Al goes to a terminal F of the same Zr atom. The Al–F bond is already made at the path's start, and its forming may have a barrier. In r²SCAN+rVV10 this path's own products lie 1.3 eV above the saddle. Its starting surface lies 0.1 eV above its lowest form. In r²SCAN+rVV10 it is the leaving molecule's desorption (with any later settling of the surface), after the exchange, from the most strongly bound state that was found, into which no path was calculated. Along the path alone it's 2.10 eV. ", "r²SCAN+rVV10": 2.46, "HSE06-D3(BJ)": 2.37, "rev-vdW-DF2": 2.03, "RPBE": 1.01, "ωB97M-V": 2.44}, {"member": "1", "note": "F* + Al(CH₃)₃ → CH₃* + AlF(CH₃)₂. Al goes to a terminal F of the same Zr atom. The Al–F bond is already made at the path's start, and its forming may have a barrier. In r²SCAN+rVV10 this path's own products lie 1.1 eV above the saddle. In r²SCAN+rVV10 it is the leaving molecule's desorption (with any later settling of the surface), after the exchange, from the most strongly bound state that a separate search found, into which no path was calculated. Along the path alone it's 1.77 eV. Its own record lists a doubt.", "r²SCAN+rVV10": 2.3, "HSE06-D3(BJ)": 2.14, "rev-vdW-DF2": 1.84, "RPBE": 0.75, "ωB97M-V": 2.27}, {"member": "2", "note": "F* + Al(CH₃)₃ → CH₃* + AlF(CH₃)₂. Al goes to a terminal F that isn't bonded to that Zr atom. The Al–F bond is already made at the path's start, and its forming may have a barrier. The path starts after a move of one of the surface's F, whose barrier is unknown. In r²SCAN+rVV10 this path's own products lie 0.3 eV above the saddle. Once the gas had left, the ligand moved to another atom. The forms with several ligands are from one search alone. In r²SCAN+rVV10 it is the leaving molecule's desorption (with any later settling of the surface), after the exchange, from the most strongly bound state that a separate search found, into which no path was calculated. Along the path alone it's 1.41 eV. Its own record lists a doubt.", "r²SCAN+rVV10": 1.91, "HSE06-D3(BJ)": 1.69, "rev-vdW-DF2": 1.42, "RPBE": 0.82, "ωB97M-V": 1.86}], "agreement": {"margin": 0.03, "all methods but RPBE": {"on_each_member's_sign": {"agree": 3, "disagree": 0}, "on_each_pair's_order": {"agree": 3, "disagree": 0}}, "all methods": {"on_each_member's_sign": {"agree": 3, "disagree": 0}, "on_each_pair's_order": {"agree": 2, "disagree": 1}}, "HSE06-D3(BJ) against r²SCAN+rVV10": {"on_each_member's_sign": {"agree": 3, "disagree": 0}, "on_each_pair's_order": {"agree": 3, "disagree": 0}, "mean_difference": -0.157, "mean_absolute_difference_as_percent_of_the_mean_size": 7.0, "mean_absolute_difference_in_changes_between_members_as_percent_of_their_mean_size": 23.6}, "rev-vdW-DF2 against r²SCAN+rVV10": {"on_each_member's_sign": {"agree": 3, "disagree": 0}, "on_each_pair's_order": {"agree": 3, "disagree": 0}, "mean_difference": -0.46, "mean_absolute_difference_as_percent_of_the_mean_size": 20.7, "mean_absolute_difference_in_changes_between_members_as_percent_of_their_mean_size": 10.9}, "ωB97M-V against r²SCAN+rVV10": {"on_each_member's_sign": {"agree": 3, "disagree": 0}, "on_each_pair's_order": {"agree": 3, "disagree": 0}, "mean_difference": -0.0333, "mean_absolute_difference_as_percent_of_the_mean_size": 1.5, "mean_absolute_difference_in_changes_between_members_as_percent_of_their_mean_size": 5.5}, "RPBE against r²SCAN+rVV10": {"on_each_member's_sign": {"agree": 3, "disagree": 0}, "on_each_pair's_order": {"agree": 2, "disagree": 1}, "mean_difference": -1.36, "mean_absolute_difference_as_percent_of_the_mean_size": 61.3, "mean_absolute_difference_in_changes_between_members_as_percent_of_their_mean_size": 83.6}}}, {"quantity": "the saddle's energy from the gas, in eV", "methods_and_checks": ["A model of a step in thermal atomic layer etching. Materials and reagents are varied systematically, so this pair needn't be a known or workable etch. A star marks what is bound to the surface. Each gas is the one written molecule, though some would condense or form dimers, as those of Al and Ga do strongly. Plane-wave PAW DFT on slabs in the DFT code, with no zero-point terms. A learned potential proposed the structures, r²SCAN+rVV10 converged them, and any other method is a single point on those. This sort missed our check against the temperatures at which chlorosilanes begin to exchange Cl for F on fluoride powders, which tests only an order. Over 14 cases, the path's highest point over the free reagent in r²SCAN+rVV10 put 16 of 22 like pairs (73%) in the measured order, where the mark was 75% and chance gives 50%. No other reagent or sort of surface was tested. Si(CH₃)₄, which doesn't react, lay above SiCl₄ on 5 of the 5 fluorides that have both values, where the mark was 5 of 6. No single step's measured barrier was found. RPBE has no dispersion term, so can put a state that dispersion binds, as it does a large adsorbed molecule, far too high. The methods' agreement is therefore also counted without it. A search with twice the effort and another seed led DFT to a highest saddle or a product over 0.1 eV lower in 8 of 28 repeated cases (by up to 1.19 eV), and to another sort of outcome in 3. On bare oxides alone, it found a lower one in 4 of 7. "], "members": [{"member": "0", "note": "F* + Al(CH₃)₃ → CH₃* + AlF(CH₃)₂. Al goes to a terminal F of the same Zr atom. The Al–F bond is already made at the path's start, and its forming may have a barrier. In r²SCAN+rVV10 this path's own products lie 1.3 eV above the saddle. Its starting surface lies 0.1 eV above its lowest form.", "r²SCAN+rVV10": -1.06, "HSE06-D3(BJ)": -1.03, "rev-vdW-DF2": -0.83, "RPBE": -0.09, "ωB97M-V": -1.06}, {"member": "1", "note": "F* + Al(CH₃)₃ → CH₃* + AlF(CH₃)₂. Al goes to a terminal F of the same Zr atom. The Al–F bond is already made at the path's start, and its forming may have a barrier. In r²SCAN+rVV10 this path's own products lie 1.1 eV above the saddle. Its own record lists a doubt. Its saddle is very loose, or another motion's.", "r²SCAN+rVV10": -0.84, "HSE06-D3(BJ)": -0.82, "rev-vdW-DF2": -0.64, "RPBE": 0.16, "ωB97M-V": -0.87}, {"member": "2", "note": "F* + Al(CH₃)₃ → CH₃* + AlF(CH₃)₂. Al goes to a terminal F that isn't bonded to that Zr atom. The Al–F bond is already made at the path's start, and its forming may have a barrier. The path starts after a move of one of the surface's F, whose barrier is unknown. In r²SCAN+rVV10 this path's own products lie 0.3 eV above the saddle. Once the gas had left, the ligand moved to another atom. The forms with several ligands are from one search alone. Its own record lists a doubt. Its saddle is very loose, or another motion's.", "r²SCAN+rVV10": -0.16, "HSE06-D3(BJ)": -0.05, "rev-vdW-DF2": 0.0, "RPBE": 0.82, "ωB97M-V": -0.22}], "agreement": {"margin": 0.03, "all methods but RPBE": {"on_each_member's_sign": {"agree": 2, "disagree": 0, "too_close_to_tell": 1}, "on_each_pair's_order": {"agree": 3, "disagree": 0}}, "all methods": {"on_each_member's_sign": {"agree": 1, "disagree": 2}, "on_each_pair's_order": {"agree": 3, "disagree": 0}}, "HSE06-D3(BJ) against r²SCAN+rVV10": {"on_each_member's_sign": {"agree": 3, "disagree": 0}, "on_each_pair's_order": {"agree": 3, "disagree": 0}, "mean_difference": 0.0533, "mean_absolute_difference_as_percent_of_the_mean_size": 7.8, "mean_absolute_difference_in_changes_between_members_as_percent_of_their_mean_size": 10.0}, "rev-vdW-DF2 against r²SCAN+rVV10": {"on_each_member's_sign": {"agree": 2, "disagree": 0, "too_close_to_tell": 1}, "on_each_pair's_order": {"agree": 3, "disagree": 0}, "mean_difference": 0.197, "mean_absolute_difference_as_percent_of_the_mean_size": 28.6, "mean_absolute_difference_in_changes_between_members_as_percent_of_their_mean_size": 7.8}, "ωB97M-V against r²SCAN+rVV10": {"on_each_member's_sign": {"agree": 3, "disagree": 0}, "on_each_pair's_order": {"agree": 3, "disagree": 0}, "mean_difference": -0.03, "mean_absolute_difference_as_percent_of_the_mean_size": 4.4, "mean_absolute_difference_in_changes_between_members_as_percent_of_their_mean_size": 6.7}, "RPBE against r²SCAN+rVV10": {"on_each_member's_sign": {"agree": 1, "disagree": 2}, "on_each_pair's_order": {"agree": 3, "disagree": 0}, "mean_difference": 0.983, "mean_absolute_difference_as_percent_of_the_mean_size": 143.2, "mean_absolute_difference_in_changes_between_members_as_percent_of_their_mean_size": 3.3}}}, {"quantity": "the adsorption energy, in eV", "methods_and_checks": ["A model of a step in thermal atomic layer etching. Materials and reagents are varied systematically, so this pair needn't be a known or workable etch. A star marks what is bound to the surface. Each gas is the one written molecule, though some would condense or form dimers, as those of Al and Ga do strongly. Plane-wave PAW DFT on slabs in the DFT code, with no zero-point terms. A learned potential proposed the structures, r²SCAN+rVV10 converged them, and any other method is a single point on those. This sort missed our check against the temperatures at which chlorosilanes begin to exchange Cl for F on fluoride powders, which tests only an order. Over 14 cases, the path's highest point over the free reagent in r²SCAN+rVV10 put 16 of 22 like pairs (73%) in the measured order, where the mark was 75% and chance gives 50%. No other reagent or sort of surface was tested. Si(CH₃)₄, which doesn't react, lay above SiCl₄ on 5 of the 5 fluorides that have both values, where the mark was 5 of 6. No single step's measured barrier was found. RPBE has no dispersion term, so can put a state that dispersion binds, as it does a large adsorbed molecule, far too high. The methods' agreement is therefore also counted without it. A search with twice the effort and another seed led DFT to a highest saddle or a product over 0.1 eV lower in 8 of 28 repeated cases (by up to 1.19 eV), and to another sort of outcome in 3. On bare oxides alone, it found a lower one in 4 of 7. "], "members": [{"member": "0", "note": "F* + Al(CH₃)₃ → CH₃* + AlF(CH₃)₂. The gas is bound as an adduct, by its Al to the surface's F. Its starting surface lies 0.1 eV above its lowest form. In the adsorbed complex, from which the barrier counts, the gas is bonded to Zr25 and F143 and not to the reacting site. In r²SCAN+rVV10 0.12 eV of the barrier (28%) is its move from there to the path's start. Its bridging Al–C bond is already 17% longer than in the gas, and on the matching slab of Hf that pose makes the exchange as DFT relaxes it.", "r²SCAN+rVV10": -1.5, "HSE06-D3(BJ)": -1.41, "rev-vdW-DF2": -1.13, "RPBE": 0.07, "ωB97M-V": -1.45}, {"member": "1", "note": "F* + Al(CH₃)₃ → CH₃* + AlF(CH₃)₂. The gas is bound as an adduct, by its Al to the surface's F. Its own record lists a doubt.", "r²SCAN+rVV10": -1.47, "HSE06-D3(BJ)": -1.42, "rev-vdW-DF2": -1.18, "RPBE": -0.31, "ωB97M-V": -1.43}, {"member": "2", "note": "F* + Al(CH₃)₃ → CH₃* + AlF(CH₃)₂. The gas is bound as an adduct, by its Al to the surface's F. Once the gas had left, the ligand moved to another atom. The forms with several ligands are from one search alone. Its own record lists a doubt.", "r²SCAN+rVV10": -1.3, "HSE06-D3(BJ)": -1.23, "rev-vdW-DF2": -0.95, "RPBE": 0.27, "ωB97M-V": -1.26}], "agreement": {"margin": 0.03, "all methods but RPBE": {"on_each_member's_sign": {"agree": 3, "disagree": 0}, "on_each_pair's_order": {"agree": 2, "disagree": 0, "too_close_to_tell": 1}}, "all methods": {"on_each_member's_sign": {"agree": 1, "disagree": 2}, "on_each_pair's_order": {"agree": 2, "disagree": 0, "too_close_to_tell": 1}}, "HSE06-D3(BJ) against r²SCAN+rVV10": {"on_each_member's_sign": {"agree": 3, "disagree": 0}, "on_each_pair's_order": {"agree": 2, "disagree": 0, "too_close_to_tell": 1}, "mean_difference": 0.07, "mean_absolute_difference_as_percent_of_the_mean_size": 4.9, "mean_absolute_difference_in_changes_between_members_as_percent_of_their_mean_size": 20.0}, "rev-vdW-DF2 against r²SCAN+rVV10": {"on_each_member's_sign": {"agree": 3, "disagree": 0}, "on_each_pair's_order": {"agree": 2, "disagree": 0, "too_close_to_tell": 1}, "mean_difference": 0.337, "mean_absolute_difference_as_percent_of_the_mean_size": 23.7, "mean_absolute_difference_in_changes_between_members_as_percent_of_their_mean_size": 40.0}, "ωB97M-V against r²SCAN+rVV10": {"on_each_member's_sign": {"agree": 3, "disagree": 0}, "on_each_pair's_order": {"agree": 2, "disagree": 0, "too_close_to_tell": 1}, "mean_difference": 0.0433, "mean_absolute_difference_as_percent_of_the_mean_size": 3.0, "mean_absolute_difference_in_changes_between_members_as_percent_of_their_mean_size": 5.0}, "RPBE against r²SCAN+rVV10": {"on_each_member's_sign": {"agree": 1, "disagree": 2}, "on_each_pair's_order": {"agree": 2, "disagree": 0, "too_close_to_tell": 1}, "mean_difference": 1.43, "mean_absolute_difference_as_percent_of_the_mean_size": 100.7, "mean_absolute_difference_in_changes_between_members_as_percent_of_their_mean_size": 205.0}}}, {"quantity": "the reaction energy, in eV", "methods_and_checks": ["A model of a step in thermal atomic layer etching. Materials and reagents are varied systematically, so this pair needn't be a known or workable etch. A star marks what is bound to the surface. Each gas is the one written molecule, though some would condense or form dimers, as those of Al and Ga do strongly. Plane-wave PAW DFT on slabs in the DFT code, with no zero-point terms. A learned potential proposed the structures, r²SCAN+rVV10 converged them, and any other method is a single point on those. This sort missed our check against the temperatures at which chlorosilanes begin to exchange Cl for F on fluoride powders, which tests only an order. Over 14 cases, the path's highest point over the free reagent in r²SCAN+rVV10 put 16 of 22 like pairs (73%) in the measured order, where the mark was 75% and chance gives 50%. No other reagent or sort of surface was tested. Si(CH₃)₄, which doesn't react, lay above SiCl₄ on 5 of the 5 fluorides that have both values, where the mark was 5 of 6. No single step's measured barrier was found. RPBE has no dispersion term, so can put a state that dispersion binds, as it does a large adsorbed molecule, far too high. The methods' agreement is therefore also counted without it. A search with twice the effort and another seed led DFT to a highest saddle or a product over 0.1 eV lower in 8 of 28 repeated cases (by up to 1.19 eV), and to another sort of outcome in 3. On bare oxides alone, it found a lower one in 4 of 7. "], "members": [{"member": "0", "note": "F* + Al(CH₃)₃ → CH₃* + AlF(CH₃)₂. The surfaces before and after are each in the lowest form that was found with the ligand on that atom, and not the path's own. Any moves count from a rebuilt surface, 0.06 eV below the prepared one in r²SCAN+rVV10, in which the Zr atom has 6 F as neighbours. r²SCAN+rVV10 chose those forms, and in rev-vdW-DF2, RPBE and HSE06-D3(BJ) the path's own starting surface is lower.", "r²SCAN+rVV10": 0.3, "rev-vdW-DF2": 0.14, "RPBE": -0.33, "HSE06-D3(BJ)": 0.11, "ωB97M-V": 0.34}, {"member": "1", "note": "F* + Al(CH₃)₃ → CH₃* + AlF(CH₃)₂. The forms with several ligands are from one search alone. The surface after is in the lowest form that was found with the ligand on that atom, and not the path's own. With 2 CH₃, a form with a ligand on a neighbouring atom may lie lower. r²SCAN+rVV10 chose that product, and in rev-vdW-DF2, RPBE and HSE06-D3(BJ) the path's own is lower. Its own record lists a doubt.", "r²SCAN+rVV10": 0.25, "rev-vdW-DF2": 0.4, "RPBE": 0.93, "HSE06-D3(BJ)": 0.41, "ωB97M-V": 0.23}, {"member": "2", "note": "F* + Al(CH₃)₃ → CH₃* + AlF(CH₃)₂. Once the gas had left, the ligand moved to another atom. A first search with the ligand held on the reacting atom put it 0.6 eV higher in r²SCAN+rVV10. The forms with several ligands are from one search alone. Its own record lists a doubt.", "r²SCAN+rVV10": 0.11, "HSE06-D3(BJ)": 0.13, "rev-vdW-DF2": 0.16, "RPBE": 0.42, "ωB97M-V": 0.07}], "agreement": {"margin": 0.03, "all methods but RPBE": {"on_each_member's_sign": {"agree": 3, "disagree": 0}, "on_each_pair's_order": {"agree": 1, "disagree": 1, "too_close_to_tell": 1}}, "all methods": {"on_each_member's_sign": {"agree": 2, "disagree": 1}, "on_each_pair's_order": {"agree": 1, "disagree": 2}}, "rev-vdW-DF2 against r²SCAN+rVV10": {"on_each_member's_sign": {"agree": 3, "disagree": 0}, "on_each_pair's_order": {"agree": 1, "disagree": 1, "too_close_to_tell": 1}, "mean_difference": 0.0133, "mean_absolute_difference_as_percent_of_the_mean_size": 54.5, "mean_absolute_difference_in_changes_between_members_as_percent_of_their_mean_size": 163.2}, "HSE06-D3(BJ) against r²SCAN+rVV10": {"on_each_member's_sign": {"agree": 3, "disagree": 0}, "on_each_pair's_order": {"agree": 1, "disagree": 1, "too_close_to_tell": 1}, "mean_difference": -0.00333, "mean_absolute_difference_as_percent_of_the_mean_size": 56.1, "mean_absolute_difference_in_changes_between_members_as_percent_of_their_mean_size": 184.2}, "ωB97M-V against r²SCAN+rVV10": {"on_each_member's_sign": {"agree": 3, "disagree": 0}, "on_each_pair's_order": {"agree": 3, "disagree": 0}, "mean_difference": -0.00667, "mean_absolute_difference_as_percent_of_the_mean_size": 15.2, "mean_absolute_difference_in_changes_between_members_as_percent_of_their_mean_size": 42.1}, "RPBE against r²SCAN+rVV10": {"on_each_member's_sign": {"agree": 2, "disagree": 1}, "on_each_pair's_order": {"agree": 1, "disagree": 2}, "mean_difference": 0.12, "mean_absolute_difference_as_percent_of_the_mean_size": 245.5, "mean_absolute_difference_in_changes_between_members_as_percent_of_their_mean_size": 689.5}}}]}